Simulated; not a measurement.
{"formula": "Sc2NiCuGa4", "space_group": "Amm2", "property": "surface energy and work function", "of": {"face": "(1 0 0)", "terminations": ["Ga, with Ga at 0.64 Å and ScNi at 1.89 Å beneath it as cut", "ScCu, with Ga at 1.29 Å beneath it as cut"]}, "method": {"name": "r²SCAN on a slab", "program": "dft", "known_error": "In our r²SCAN tests, work functions were 0.2 eV too low on average and up to 0.7 (37 faces of 16 crystals), and five elements' mean surface energies within 21% of measurement; compounds' are untested."}, "notes": ["The surface stress is rough: in our test on one face of a metal, it went from 0.8 to 1.9 N/m with the mesh and the thickness.", "The cut breaks 25.7 Sc–Ga (2.85 to 3.16 Å), 15.4 Cu–Ga (2.47 to 2.50 Å), 5.1 Ga–Ga (2.58 Å) and 5.1 Sc–Sc (3.52 Å) bonds per nm², for the two new faces together.", "The slab's two sides differ, so its energy and stress are their means, and any pair of numbers is in the order of the terminations.", "The slab is bare and stoichiometric. A learned potential (PET-OMat) chose its cut and starting positions, from which r²SCAN relaxed it, with its middle held. A reconstruction may have been missed, and no other thickness was tried."], "values": {"mean_surface_energy_J_per_m2": 1.66, "work_function_eV": [4.3, 3.29], "mean_tensile_surface_stress_averaged_over_directions_N_per_m": 0.5, "outer_atoms_move_out_from_slab_middle_A": [{"Ga": -0.09}, {"Sc": -0.23, "Cu": -0.26}]}, "structure": {"cell": {"a": 6.37, "b": 4.07, "c": 9.568}, "sites": [["Sc", "2a", 0, 0, 0], ["Sc", "2b", 0.5, 0, 0.156], ["Ni", "2a", 0, 0, 0.2816], ["Cu", "2b", 0.5, 0, 0.8714], ["Ga", "4c", 0.1973, 0, 0.7103], ["Ga", "4c", 0.2972, 0, 0.4425]], "relaxed_in": "r²SCAN", "starting_structure": "a calculated one from the Open Quantum Materials Database", "slab": {"atoms": 16, "thickness_A": 12.7, "surface_cell": {"a": 4.07, "b": 5.2, "gamma": 67.0}}}, "ground_state": {"method": "r²SCAN", "program": "dft", "energy_above_hull_meV_per_atom": 0, "magnetic_order": "none"}, "notes_on_the_results": {"notes": ["Another cut of this face gives 1.79 J/m²."]}, "run_times": {"this_property": ["The learned potential PET-OMat, first guess at the structure, which DFT may not use (8 atoms): 7 s on 4 vCPUs (AMD EPYC).", "The learned potential PET-OMat, screening and relaxations of candidate slabs, 3 runs (at most 112 atoms): from 39 s (1 face) to 3.4 min (13 faces) on 16 vCPUs (AMD EPYC), summing to 4.7 min.", "r²SCAN relaxation in a fixed cell, 6 runs (cell with vacuum): from 19 s (24 atoms, 54 k-points, 5 steps) to 2.6 min (48 atoms, 27 k-points, 5 steps) on 16 vCPUs, summing to 6.8 min.", "r²SCAN single point, 11 runs: from 21 s (8 atoms, 2,156 k-points) to 3.4 min (48 atoms, 56 k-points, cell with vacuum) on 16 vCPUs (Intel Xeon), summing to 18 min.", "Together these used 7.8 vCPU-hours.", "These runs were for 6 cuts of its faces together."]}}